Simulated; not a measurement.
{"formula": "Nd3Ga3Ge2O10S3", "space_group": "P-62c", "property": "an insulator's quasiparticle gap, as photoemission measures it", "method": {"name": "G₀W₀, starting from the crystal as relaxed in r²SCAN", "program": "dft", "settings": {"start": "r²SCAN"}, "as_run": ["G₀W₀ from r²SCAN, by the DFT code, on the structure that r²SCAN relaxed in the DFT code, with the screening's full dependence on frequency and without spin–orbit coupling or phonons."], "by_quantity": ["band gap: G₀W₀ from r²SCAN"], "in_general": "One step of many-body perturbation theory corrects a starting functional's band edges for screened exchange and correlation. Excitons, phonons and spin–orbit coupling, which usually lower absorption edges, are left out. Started from r²SCAN it averaged 0.1 eV above 24 simple solids' measured gaps, and started from HSE06 0.3, scattering by 0.2. From r²SCAN, shallow filled d levels left gaps too narrow, by 1.4 eV in CuCl and 0.5 in ZnO, probably partly because our basis is incomplete. The DFT code calculates the quasiparticle levels. Our own scripts extrapolate them in plane waves and k-points, interpolate the corrections onto the crystal's denser bands, and for heavy atoms may estimate spin–orbit coupling from its effect in r²SCAN.", "caveats": ["The starting structure is from Yan et al., Dalton Transactions, 2025, doi:10.1039/d5dt01100k, with one misprinted coordinate corrected.", "Our PAW files hold the 4f electrons of Nd in the core, as those of a trivalent ion, so its 4f moments and levels are left out unless a method treats that shell by name."]}, "notes": ["G₀W₀ from r²SCAN, by the DFT code, on the structure that r²SCAN relaxed in the DFT code, with the screening's full dependence on frequency and without spin–orbit coupling or phonons.", "The 4f electrons of Nd are held in the core, so this is the gap between the other bands, and any 4f level inside it is missed. There is no harder PAW file with that core, so every run has the usual one for Nd."], "values": {"band_gap_by_G₀W₀_from_r²SCAN_in_eV": 5.32, "least_direct_gap_by_G₀W₀_from_r²SCAN_in_eV": null, "excess_of_the_least_direct_gap_over_the_band_gap_by_G₀W₀_from_r²SCAN_in_eV": null}, "structure": {"cell": {"a": 10.06, "c": 7.357}, "sites": [["Nd", "6h", 0.0305, 0.3857, 0.25], ["Ga", "6g", 0.8096, 0, 0], ["Ge", "4f", "1/3", "2/3", 0.0065], ["O", "2c", "1/3", "2/3", 0.25], ["O", "6g", 0.1778, 0, 0], ["O", "12i", 0.159, 0.5034, 0.5371], ["S", "6h", 0.0203, 0.6917, 0.25]], "relaxed_in": "r²SCAN", "starting_structure": "a measured one, from a paper's table"}, "notes_on_the_results": {"notes": ["Band gap by G₀W₀: 5.32 eV. Whether it is direct is left open, since the calculated cell is nearly 2 copies of a smaller one, whose bands it folds together.", "In r²SCAN, G₀W₀'s two edge states lie 3.77 eV apart. With bare exact exchange in place of r²SCAN's exchange and correlation they would lie 11.9 eV apart, so screening takes back 6.6 eV. The quasiparticles' weights Z are 0.78 at the top and 0.83 at the bottom.", "Convergence: 12 k-points, with the screening and the empty bands cut off at 100 eV, give an unconverged 5.14 eV. Extrapolating the mesh, from 6 and 12 points, changes that by 0.00 eV. Extrapolating the basis, by runs with harder PAW files and cutoffs of up to 260 eV on a coarser mesh, and by a remainder that is fitted to higher cutoffs in small cells, changes it by +0.18 eV. The numerical error is about ±0.06 eV, mostly from the basis."], "on_the_method": {"caveats": ["The numerical error is about ±0.06 eV, mostly from the basis."], "uncertainty_of_the_calculation": {"band gap": "0.06 eV"}}}, "run_times": {"this_calculation": ["G₀W₀@r²SCAN quasiparticle energies with their ground state, 4 runs (42 atoms): from 49 s (2 k-points, 1,778 bands, 105 eV screening cutoff) to 4.2 min (6 k-points, 1,642 bands, 100 eV screening cutoff) on 16 vCPUs, summing to 11 min.", "G₀W₀@r²SCAN quasiparticle energies with their ground state (42 atoms, 2 k-points, 1,642 bands, 100 eV screening cutoff): 64 s on 4 vCPUs (AMD EPYC).", "G₀W₀@r²SCAN quasiparticle energies with their ground state (42 atoms, 2 k-points, 6,341 bands, 260 eV screening cutoff): 6.8 min on 60 vCPUs (AMD EPYC).", "r²SCAN single point with band energies (42 atoms, 3×3×3 k-mesh, bands at 4 k-points): 27 s on 16 vCPUs (Intel Xeon).", "Together these used 10 vCPU-hours."]}}